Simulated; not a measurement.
{"formula": "Cs2KAsCl6", "space_group": "Fm-3m", "property": "electric field gradients and quadrupole couplings", "method": {"name": "r²SCAN+rVV10", "program": "dft", "known_error": "In our tests on 74 crystals, 83 quadrupole couplings of various elements lay typically 10% from the measured ones, and within 25% four times in five, though small ones can be far off."}, "notes": ["The gradients are for atoms at rest. Vzz is the tensor's principal value of largest size. A coupling is the size of eQVzz/h, for the isotope's tabulated quadrupole moment Q (Stone, IAEA, INDC(NDS)-0833, 2021).", "The remaining notes are on the crystal's structure and ground state.", "The gap of a halide in r²SCAN+rVV10 is typically 25 to 35% too narrow, by our tests."], "values": {"sites": {"Cs": {"Vzz_1e21_V_per_m2": 0.0}, "K": {"Vzz_1e21_V_per_m2": 0.0}, "As": {"Vzz_1e21_V_per_m2": 0.0}, "Cl": {"Vzz_1e21_V_per_m2": 12.3, "asymmetry": 0.0, "Vzz_axis": "along ⟨100⟩ (towards a neighbouring As)", "isotope": "35Cl", "quadrupole_coupling_size_MHz": 24.2, "highest_NQR_line_MHz": 12.1}}}, "structure": {"cell": {"a": 10.813}, "sites": [["Cs", "8c", 0.25, 0.25, 0.25], ["K", "4a", 0, 0, 0], ["As", "4b", 0.5, 0.5, 0.5], ["Cl", "24e", 0.2701, 0, 0]], "relaxed_in": "r²SCAN+rVV10", "starting_structure": "a calculated one from the Open Quantum Materials Database"}, "ground_state": {"method": "r²SCAN+rVV10", "program": "dft", "energy_above_hull_meV_per_atom": 32, "magnetic_order": "none"}, "notes_on_the_results": {"notes": ["Among the atoms of Cl, Vzz lies along 3 different directions.", "By Löwdin's projections, Cl's p orbital along the axis of Vzz holds 1.67 electrons, and the two across it 1.90 each on average. These counts move charge from anions to cations, so they compare only between sites with like neighbours, and to about 0.03 electron. In our tests such counts followed large changes of a gradient, but not always those of about 10%."]}, "run_times": {"this_property": ["r²SCAN+rVV10 single point with electric field gradients (10 atoms, 5×5×5 k-mesh): 9 s on 4 vCPUs (AMD EPYC).", "r²SCAN+rVV10 single point (10 atoms, 5×5×5 k-mesh): 11 s on 4 vCPUs (AMD EPYC).", "Together these used 80 vCPU-seconds."]}}